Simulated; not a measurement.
{"formula": "SrAl2SiO3N2", "space_group": "P2_12_12_1", "property": "band gap under pressure", "method": {"name": "r²SCAN, from cells of slightly less and more volume with the shape and atoms relaxed, at 0 K", "program": "dft", "known_error": "In our tests of r²SCAN on nine mostly stiff crystals without moments, the gap's dE/d ln V was on average 1.0 eV from the measured one and its dE/dP 7 meV per GPa, though a soft crystal's error per GPa can be many times that."}, "notes": ["The remaining notes are on the crystal's structure and ground state.", "The gap in r²SCAN is typically 20 to 30% too narrow, by our tests."], "values": {"gap_slope_with_pressure_meV_per_GPa": 78.1, "gap_slope_with_log_volume_eV": -9.68, "least_direct_gap_slope_with_log_volume_eV": -9.68, "hydrostatic_bulk_modulus_GPa": 124}, "structure": {"cell": {"a": 4.934, "b": 8.066, "c": 11.311}, "sites": [["Sr", "4a", 0.0155, 0.0429, 0.164], ["Al", "4a", 0.0032, 0.1632, 0.8382], ["Al", "4a", 0.0143, 0.4715, 0.0427], ["Si", "4a", 0.0031, 0.2979, 0.5747], ["O", "4a", 0.0452, 0.3466, 0.9169], ["O", "4a", 0.1276, 0.2084, 0.6955], ["O", "4a", 0.1517, 0.3689, 0.1679], ["N", "4a", 0.169, 0.9804, 0.9044], ["N", "4a", 0.21, 0.6565, 0.9922]], "relaxed_in": "r²SCAN", "starting_structure": "a calculated one from the Materials Project"}, "ground_state": {"method": "r²SCAN", "program": "dft", "energy_above_hull_meV_per_atom": 3, "band_gap_eV": 4.46, "magnetic_order": "none"}, "notes_on_the_results": {"notes": ["With 2% less and more volume (steps of 0.02 in ln V), and the shape and atoms relaxed, the pressure changes by +2.54 and −2.42 GPa, which is a bulk modulus of 124 GPa. Each 1% of volume changes a by 0.36%, b by 0.20% and c by 0.44%.", "The r²SCAN gap changes by +197 meV when squeezed and by −190 meV when stretched, so dE/d ln V is −9.68 eV and dE/dP is 78.1 meV per GPa.", "The gap stays direct, so the least direct gap has nearly the same slope."]}, "run_times": {"this_property": ["r²SCAN relaxation in a fixed cell, 6 runs (36 atoms, 96 k-points): from 24 s (2 steps) to 57 s (5 steps) on 16 vCPUs (AMD EPYC), summing to 4.2 min.", "r²SCAN single point with band energies, 3 runs (36 atoms, 24 k-points, bands at 52 k-points): 24 to 26 s each on 16 vCPUs (AMD EPYC), summing to 74 s.", "Together these used 86 vCPU-minutes."]}}